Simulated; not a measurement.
{"formula": "V2OF5", "space_group": "P1", "property": "relaxed structure and formation energy", "method": {"name": "r²SCAN+U (U = 1 eV on V)", "program": "dft", "known_error": "On oxides and halides with a U in our tests, it missed measured formation enthalpies by 0.03 eV per atom and volumes by 1% on average. Its competing phases and elements may have used any of our builds. Put on one zero, their energies agreed within 0.13 meV per atom in nine of ten, but about one magnetic run in fifty ended in another state."}, "notes": ["DFT took every step of the relaxation. No distortion of lower symmetry was looked for, except any that an order of spins or orbitals brings, so the crystal may be unstable against one.", "The hull is built from a list of measured and predicted phases of these elements, in the same method. Most of those were relaxed by a learned potential and then loosely by DFT, which in a few left the potential's cell as it was.", "The energies of the metals with a U, and of O₂, F₂ and Cl₂, each have a shift that is fitted to measured formation enthalpies.", "In our tests on fluorides of Cr and Co, the method favoured the metal's higher valence by about 0.2 eV per metal atom, which bears on the energy above the hull.", "A label such as V1 counts that element's sites, in the structure's order.", "The formation energy is relative to V's fitted energy, O₂'s fitted energy and F₂'s fitted energy.", "Its gap is called direct or indirect in the zone of the magnetic cell, which is twice as large as the crystal's primitive cell and folds its bands.", "In our tests on five chlorides and bromides, the gap in r²SCAN with a U was up to 1.5 eV too narrow. We have tested no fluoride, whose gap may be several eV too narrow.", "r²SCAN+U can choose the wrong magnetic order, or give one to a crystal that really has none."], "caution": "Some of these results are doubtful; see the notes after them.", "values": {"formation_energy_eV_per_atom": -3.038, "energy_above_hull_meV_per_atom": 0, "band_gap_eV": 1.17, "gap_is_direct": false, "least_direct_gap_eV": 1.22, "density_g_per_cm3": 3.54, "volume_Å3_per_atom": 12.49, "magnetic_order": "antiferromagnetic", "kind_of_order_is_decided_in_this_method": true, "net_moment_μB_per_formula_unit": 0.0, "dimensions_of_bonding": 3, "is_polar": true, "nearest_neighbours_Å": {"V–O": 1.64, "V–F": 1.9}, "neighbours": {"V1, V2 and V6": "1 O at 1.91 to 1.93 Å and 5 F at 1.90 to 1.99 Å", "V3, V4 and V5": "1 O at 1.64 to 1.65 Å and 5 F at 1.91 to 2.06 Å [VOF₅ octahedron, uneven bonds, angles 82 to 98°]", "O1, O2 and O3": "2 V (1 at 1.64 to 1.65 and 1 at 1.91 to 1.93 Å) (154 to 155° apart)", "F1, F2, F3, F4, F5, F6, F7, F8, F9, F10, F11, F12, F13, F14 and F15": "2 V at 1.90 to 2.06 Å (139 to 154° apart)"}, "shortest_distances_of_other_pairs_Å": {"V–V": 3.47}, "lowest_mixture_of_other_formulas": [{"formula": "V4OF11", "space_group": "C2", "share_of_atoms": 0.5, "formation_energy_eV_per_atom": -3.117, "structure_is_from": "the Materials Project"}, {"formula": "V4O3F9", "space_group": "P1", "share_of_atoms": 0.5, "formation_energy_eV_per_atom": -2.96, "structure_is_from": "the Materials Project"}], "energy_above_that_mixture_meV_per_atom": 0}, "structure": {"cell": {"a": 5.323, "b": 7.401, "c": 8.789, "alpha": 113.54, "beta": 106.06, "gamma": 93.08}, "sites": [["V", "1a", 0, 0, 0], ["V", "1a", 0.0102, 0.5023, 0.0043], ["V", "1a", 0.3167, 0.8489, 0.685], ["V", "1a", 0.3606, 0.3374, 0.6613], ["V", "1a", 0.639, 0.6677, 0.3219], ["V", "1a", 0.6675, 0.1733, 0.3426], ["O", "1a", 0.2179, 0.9696, 0.8549], ["O", "1a", 0.3748, 0.6216, 0.1526], ["O", "1a", 0.555, 0.3141, 0.5413], ["F", "1a", 0.0333, 0.2933, 0.4728], ["F", "1a", 0.0395, 0.2881, 0.0753], ["F", "1a", 0.1056, 0.3535, 0.8024], ["F", "1a", 0.2858, 0.0503, 0.5967], ["F", "1a", 0.2992, 0.0458, 0.2027], ["F", "1a", 0.374, 0.6226, 0.7447], ["F", "1a", 0.4488, 0.6937, 0.4855], ["F", "1a", 0.6314, 0.3825, 0.2677], ["F", "1a", 0.6273, 0.3793, 0.8752], ["F", "1a", 0.695, 0.9621, 0.8036], ["F", "1a", 0.7093, 0.9579, 0.4122], ["F", "1a", 0.7615, 0.0125, 0.1337], ["F", "1a", 0.9028, 0.6543, 0.2038], ["F", "1a", 0.9567, 0.7121, 0.9312], ["F", "1a", 0.9677, 0.7092, 0.5239]], "relaxed_in": "r²SCAN+U (U = 1 eV on V)", "before_relaxation": {"source": "a calculated one from the Materials Project", "space_group": "P1", "cell": {"a": 5.305, "b": 7.378, "c": 8.72, "alpha": 113.5, "beta": 105.93, "gamma": 93.43}, "sites": [["V", "1a", 0, 0, 0], ["V", "1a", 0.0104, 0.504, 0.008], ["V", "1a", 0.312, 0.8452, 0.6845], ["V", "1a", 0.3564, 0.3372, 0.6653], ["V", "1a", 0.6362, 0.6679, 0.3247], ["V", "1a", 0.6636, 0.1756, 0.3467], ["O", "1a", 0.2105, 0.9702, 0.864], ["O", "1a", 0.3624, 0.6209, 0.1513], ["O", "1a", 0.5551, 0.3126, 0.541], ["F", "1a", 0.0316, 0.294, 0.4717], ["F", "1a", 0.0378, 0.2919, 0.0829], ["F", "1a", 0.0976, 0.3486, 0.8031], ["F", "1a", 0.2768, 0.0485, 0.5963], ["F", "1a", 0.2959, 0.0432, 0.2048], ["F", "1a", 0.3716, 0.6229, 0.7527], ["F", "1a", 0.4377, 0.6888, 0.487], ["F", "1a", 0.6234, 0.3801, 0.2656], ["F", "1a", 0.6262, 0.3779, 0.8807], ["F", "1a", 0.6883, 0.9673, 0.8078], ["F", "1a", 0.7063, 0.9593, 0.4163], ["F", "1a", 0.7647, 0.0137, 0.1376], ["F", "1a", 0.9004, 0.6582, 0.2073], ["F", "1a", 0.9435, 0.7077, 0.929], ["F", "1a", 0.9571, 0.7066, 0.5295]]}}, "notes_on_the_results": {"notes": ["Through its 1 O and 5 F, each V shares corners with 6 V (V–O/F–V 139 to 155°).", "Started from a learned potential's guess instead, DFT ends with 1 of the 24 atoms over 0.15 Å from the places that are given, by up to 0.18 Å for O, and with other spins. That is 22 meV higher for all 24 atoms together, though on another k-mesh.", "Another structure of this formula, one from the Materials Project in space group P3_2, lies 3 meV per atom below the crystal, which counts as a tie, and has nearly the same volume.", "Occupations of the d shells' natural orbitals, out of 1 for each spin, with U = 1 eV on V: V1, majority 0.96, 0.93, 0.22, 0.19, 0.14 and minority 0.20, 0.17, 0.09, 0.08, 0.07; V2, majority 0.95, 0.94, 0.22, 0.20, 0.13 and minority 0.19, 0.18, 0.09, 0.08, 0.07; V3, majority 0.98, 0.38, 0.31, 0.29, 0.20 and minority 0.28, 0.19, 0.18, 0.17, 0.08; V4, majority 0.98, 0.37, 0.34, 0.29, 0.19 and minority 0.28, 0.19, 0.18, 0.17, 0.08. Other sites are left out.", "The electrons with a U may settle in several states, and this is the lowest that a search found in this cell."]}, "run_times": {"relaxation_and_ground_state": ["The learned potential PET-OMat, first guess at the structure, which DFT may not use (24 atoms): 10 s on 4 vCPUs (Intel Xeon).", "r²SCAN+U single point, 127 runs: from 12 s (24 atoms, 45 k-points, light settings) to 6.4 min (48 atoms, 120 k-points, spin-polarised) on 16 vCPUs (AMD EPYC), summing to 2.3 h.", "r²SCAN+U search for the lowest filling of the orbitals, 3 runs (24 atoms, 12 k-points, spin-polarised, light settings): 69 s to 17 min each on 4 vCPUs (AMD EPYC), summing to 24 min.", "r²SCAN+U search for the lowest filling of the orbitals (48 atoms, 6 k-points, spin-polarised, light settings): 4.1 min on 16 vCPUs (AMD EPYC).", "r²SCAN+U relaxation, 14 runs (spin-polarised): from 60 s (24 atoms, 45 k-points, 7 steps) to 5.0 min (48 atoms, 3×3×3 k-mesh, 9 steps) on 16 vCPUs (AMD EPYC), summing to 40 min.", "r²SCAN+U single point with band energies, 2 runs (48 atoms, 120 k-points, spin-polarised): 3.1 min (bands at 51 k-points) and 3.4 min (bands at 72 k-points) on 16 vCPUs (AMD EPYC).", "Together these used 51 vCPU-hours."]}}